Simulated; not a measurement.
{"formula": "CuAuSn", "space_group": "I4/mmm", "property": "optical response and colour of a metal", "method": {"name": "r²SCAN", "program": "dft", "known_error": "In our tests on 21 metals, its reflectance near 633 nm missed the measured one by 4 percentage points in the median, but by 19 to 28 in copper, TiN and AuAl₂, and in an earlier test by 38 in VN."}, "notes": ["The spectrum is that of independent particles, without local fields or spin–orbit coupling. The free electrons' damping isn't calculated, but taken as 0.1 eV. The transitions between bands are smeared by 0.1 eV, and their lifetimes, which would smooth peaks and dips, are left out.", "A reflectance is a flat surface's at normal incidence, and the colour is that of its mirror reflection in daylight. They and ε are means over polarisations. The film is free-standing and has that mean ε, and the sunlight is AM1.5G. The sphere is far smaller than the wavelength, and a value for a range is a mean over photon energy.", "r²SCAN puts the filled d bands of Cu and Au too high, so any transitions from them begin too low, in a true metal by some tenths of an eV.", "The lowest plasmon is taken as the first energy at which ε₁ rises through zero with an ε₂ under 2, or under 5 if that zero is sharp. The strongest peak of energy loss can lie far higher. Over 8 eV ε₁ often grazes zero, so the plasmon can be many eV wide, and another zero could have counted. Its energy hasn't been tested against measurement."], "structure": {"cell": {"a": 4.101, "c": 12.884}, "sites": [["Cu", "4c", 0, 0.5, 0], ["Au", "4e", 0, 0, 0.1312], ["Sn", "4e", 0, 0, 0.3448]], "relaxed_in": "r²SCAN", "starting_structure": "a calculated one from the Materials Project"}, "values": {"unscreened_plasma_energy_of_free_electrons_eV": 7.36, "least_unscreened_plasma_energy_over_polarisations_eV": 5.82, "polarisation_of_plasmon_and_onset": "across c", "lowest_plasmon_eV": 13.6, "interband_onset_eV": null, "reflectance_percent": {"450 nm": 69, "550 nm": 77, "633 nm": 79, "650 nm": 79}, "permittivity_at_633_nm": {"ε1": -23, "ε2": 18}, "interband_ε2": {"0.5 eV": 54, "0.75 eV": 59, "1 eV": 59, "1.25 eV": 48, "1.5 eV": 33, "2 eV": 17, "3 eV": 9.1, "5 eV": 4.4}, "plasmonic_quality_−ε1/ε2_at_633_nm": 1.3, "colour_CIELAB": {"L*": 90, "a*": 0, "b*": 6, "C*": 6}, "sunlight_absorbed_by_an_opaque_piece_percent": 22, "daylight_through_a_10_nm_film_percent": 23, "width_of_hyperbolic_range_eV": 0.0, "absorption_of_a_small_sphere_in_water_um2_per_um3": {"400 to 700 nm": 14, "700 to 1350 nm": 2.1}, "mean_interband_ε2_from_800_to_2500_nm": 52}, "ground_state": {"method": "r²SCAN", "program": "dft", "energy_above_hull_meV_per_atom": 24, "magnetic_order": "none"}, "notes_on_the_results": {"notes": ["The free electrons' plasma energy is 7.36 eV (8.0 across c and 5.8 along c). The plasmon is given for light polarised across c, where the crystal conducts best. With the transitions between bands, the lowest plasmon lies at 13.60 eV, where that polarisation's ε₁ rises through zero and ε₂, with the free electrons' part, is 1.2.", "Up to 8 eV, the mean ε₂ of the transitions between bands has a local peak of 61 at 0.7 eV. For light polarised across c, the ε₂ of the transitions between bands is already over 1 at 0.3 eV, the lowest energy that is looked at, so no onset is given. A clear window, in which it stays under 1 just above the plasmon, is looked for only where the plasmon lies under 5 eV.", "At 633 nm, depending on the polarisation, it reflects 81% across c and 74% along c, a contrast of 7 points.", "The absorption of a small sphere of it in water has no strong, clear peak between 0.5 and 5 eV, but rises to 112 μm² per μm³ by 5 eV. The sphere's plasmon needs ε₁ near −3.5 and a small ε₂."]}, "run_times": {"this_property": ["r²SCAN single point with independent-particle optics (6 atoms, 576 k-points, 33 empty bands): 9.9 min on 4 vCPUs (Intel Xeon)."]}}